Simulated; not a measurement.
{"formula": "BaSn3As3", "space_group": "R-3", "property": "relaxed structure and formation energy", "method": {"name": "r²SCAN+rVV10", "program": "dft", "known_error": "On layered crystals in our tests, it missed measured formation enthalpies by 0.08 eV per atom and volumes by 1.9% on average. Its competing phases and elements may have used any of our builds. Put on one zero, their energies agreed within 0.13 meV per atom in nine of ten, but about one magnetic run in fifty ended in another state."}, "notes": ["A learned potential took the relaxation's first steps, and DFT finished it. No distortion of lower symmetry was looked for, except any that an order of spins or orbitals brings, so the crystal may be unstable against one.", "The values with spin–orbit coupling rest on a further run, with no atom moved. All the others leave it out.", "The hull is built from a list of measured and predicted phases of these elements, in the same method. Most of those were relaxed by a learned potential and then loosely by DFT, which in a few left the potential's cell as it was.", "The states at the Fermi level are averaged over about 0.1 eV.", "The formation energy is relative to bcc Ba, grey Sn and grey As.", "Our list of phases has no other structure of this formula, so none was compared."], "structure": {"cell": {"a": 6.989, "c": 30.48}, "sites": [["Ba", "6c", 0, 0, 0.1668], ["Sn", "18f", 0.0005, 0.339, 0.3805], ["As", "18f", 0.0005, 0.3261, 0.574]], "relaxed_in": "r²SCAN+rVV10", "before_relaxation": {"source": "a calculated one from the Alexandria database", "space_group": "R-3", "cell": {"a": 7.113, "c": 30.794}, "sites": [["Ba", "6c", 0, 0, 0.1666], ["Sn", "18f", 0.0001, 0.3387, 0.3808], ["As", "18f", 0, 0.327, 0.5737]]}}, "values": {"formation_energy_eV_per_atom": -0.418, "energy_above_hull_meV_per_atom": 81, "cohesive_energy_eV_per_atom": 3.53, "band_gap_eV": 0.0, "states_at_fermi_level_per_eV_per_atom": 0.13, "unenhanced_sommerfeld_coefficient_mJ_per_K2_per_mol_of_atoms": 0.32, "density_g_per_cm3": 5.55, "volume_Å3_per_atom": 30.7, "magnetic_order": "none", "formation_energy_with_spin_orbit_eV_per_atom": -0.415, "band_gap_with_spin_orbit_eV": 0.0, "states_at_fermi_level_with_spin_orbit_per_eV_per_atom": 0.13, "dimensions_of_bonding": 2, "is_polar": false, "nearest_neighbours_Å": {"Sn–As": 2.71, "Ba–As": 3.26}, "neighbours": {"Ba": "6 As at 3.26 Å [BaAs₆ octahedron, angles 77 to 104°]", "Sn": "3 As (2 at 2.71 and 1 at 2.72 Å) [SnAs₃ trigonal pyramid]", "As": "3 Sn (2 at 2.71 and 1 at 2.72 Å) and 2 Ba at 3.26 Å"}, "shortest_distances_of_other_pairs_Å": {"Sn–Sn": 3.69}, "lowest_mixture_of_other_formulas": [{"formula": "BaSn2As2", "space_group": "R-3m", "share_of_atoms": 0.714, "formation_energy_eV_per_atom": -0.662, "structure_is_by_analogy": true}, {"formula": "SnAs", "space_group": "I4mm", "share_of_atoms": 0.286, "formation_energy_eV_per_atom": -0.094, "structure_is_by_analogy": true}], "energy_above_that_mixture_meV_per_atom": 81}, "notes_on_the_results": {"notes": ["Through its 6 As, Ba shares edges with 3 Ba and 6 Sn, and corners with 6 Sn. Through its 3 As, Sn shares edges with 2 Ba, and corners with 2 Ba and 6 Sn (Sn–As–Sn 95 to 99°).", "The strongest bonds, judged by their lengths, form layers, and the shortest contact between those is Sn–Sn at 3.69 Å.", "No moments survive from a start with parallel spins.", "It has no gap, as the valence and conduction bands overlap, by at least 0.43 eV.", "With spin–orbit coupling it has no gap, as the valence and conduction bands overlap by at least 0.42 eV. Without it there is none, as they overlap by at least 0.43 eV. The two overlaps come from different k-points, so a change in them needn't all be the coupling's."]}, "run_times": {"relaxation_and_ground_state": ["The learned potential PET-MAD, first guess at the structure, which DFT may not use (14 atoms): 19 s on 4 vCPUs (AMD EPYC).", "r²SCAN+rVV10 single point, 2 runs (14 atoms): 8 s (81 k-points, light settings) and 10 s (25 k-points, spin-polarised) on 4 vCPUs (AMD EPYC).", "r²SCAN+rVV10 single point (14 atoms, 81 k-points, spin-polarised, light settings): 11 s on 16 vCPUs (Intel Xeon).", "r²SCAN+rVV10 relaxation, 3 runs (14 atoms): from 13 s (81 k-points, 5 steps) to 19 s (196 k-points, 2 steps) on 16 vCPUs (Intel Xeon), summing to 49 s.", "r²SCAN+rVV10 single point with band energies, 3 runs (14 atoms, 108 k-points): from 13 s (bands at 30 k-points) to 29 s (bands at 98 k-points) on 16 vCPUs (Intel Xeon), summing to 57 s.", "r²SCAN+rVV10 single point with density of states (14 atoms, 49 k-points, 392-point k-mesh for the density of states): 20 s on 16 vCPUs (Intel Xeon).", "r²SCAN+rVV10+SOC single point with density of states (14 atoms, 49 k-points, 392-point k-mesh for the density of states): 30 s on 16 vCPUs (AMD EPYC).", "r²SCAN+rVV10+SOC single point with band energies (14 atoms, 49 k-points, bands at 9 k-points): 25 s on 16 vCPUs (Intel Xeon).", "Together these used 54 vCPU-minutes."]}}